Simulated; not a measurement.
{"formula": "TaNbS", "space_group": "P4/nmm", "property": "relaxed structure and formation energy", "method": {"name": "r²SCAN", "program": "dft", "known_error": "On layered and molecular crystals in our tests, it missed measured formation enthalpies by 0.09 eV per atom on average, and without dispersion forces made volumes 4% too large. Its competing phases and elements may have used one too. Put on one zero, their energies agreed within 0.13 meV per atom in nine of ten, but about one magnetic run in fifty ended in another state."}, "notes": ["The values with spin–orbit coupling rest on a further run, with no atom moved. All the others leave it out.", "The hull is built from a list of measured and predicted phases of these elements, in the same method. Most of those were relaxed by a learned potential and then loosely by DFT, which in a few left the potential's cell as it was.", "In our tests the cohesive energies of 22 transition metals missed by 0.4 eV per atom on average, and a compound carries its elements' errors in proportion.", "The states at the Fermi level are averaged over about 0.1 eV.", "The formation energy is relative to bcc Ta, bcc Nb and orthorhombic S₈.", "Our list of phases has no other structure of this formula, so none was compared."], "values": {"formation_energy_eV_per_atom": -0.767, "energy_above_hull_meV_per_atom": 9, "cohesive_energy_eV_per_atom": 6.55, "band_gap_eV": 0.0, "states_at_fermi_level_per_eV_per_atom": 0.64, "unenhanced_sommerfeld_coefficient_mJ_per_K2_per_mol_of_atoms": 1.5, "density_g_per_cm3": 9.79, "volume_Å3_per_atom": 17.3, "magnetic_order": "none", "formation_energy_with_spin_orbit_eV_per_atom": -0.77, "band_gap_with_spin_orbit_eV": 0.0, "states_at_fermi_level_with_spin_orbit_per_eV_per_atom": 0.58, "dimensions_of_bonding": 2, "is_polar": false, "nearest_neighbours_Å": {"Nb–S": 2.53, "Ta–S": 2.67}, "neighbours": {"Ta": "1 S at 2.67 Å, 8 Ta (4 at 2.83 and 4 at 3.33 Å) and 5 Nb (4 at 2.93 and 1 at 3.31 Å)", "Nb": "5 S (4 at 2.53 and 1 at 3.39 Å), 5 Ta (4 at 2.93 and 1 at 3.31 Å) and 4 Nb at 3.33 Å", "S": "5 Nb (4 at 2.53 and 1 at 3.39 Å) and 1 Ta at 2.67 Å"}, "lowest_mixture_of_other_formulas": [{"formula": "Ta3Nb2S2", "space_group": "I4/mmm", "share_of_atoms": 0.778, "formation_energy_eV_per_atom": -0.668, "structure_is_from": "our own calculations"}, {"formula": "Nb3S4", "space_group": "P6_3/m", "share_of_atoms": 0.171, "formation_energy_eV_per_atom": -1.303, "structure_is_from": "the Materials Project"}, {"formula": "Nb14S5", "space_group": "Pnma", "share_of_atoms": 0.051, "formation_energy_eV_per_atom": -0.649, "structure_is_from": "the Materials Project"}], "energy_above_that_mixture_meV_per_atom": 9}, "structure": {"origin_choice": 2, "cell": {"a": 3.33, "c": 9.358}, "sites": [["Ta", "2c", 0.25, 0.25, 0.0838], ["Nb", "2c", 0.25, 0.25, 0.7306], ["S", "2c", 0.25, 0.25, 0.3689]], "relaxed_in": "r²SCAN", "before_relaxation": {"source": "a calculated one from the Open Quantum Materials Database", "space_group": "P4/nmm", "origin_choice": 2, "cell": {"a": 3.345, "c": 9.239}, "sites": [["Ta", "2c", 0.25, 0.25, 0.0845], ["Nb", "2c", 0.25, 0.25, 0.7261], ["S", "2c", 0.25, 0.25, 0.3758]]}}, "notes_on_the_results": {"notes": ["DFT reaches this structure both by itself and after a learned potential has taken the relaxation's first steps. No distortion of lower symmetry was looked for, except any that an order of spins or orbitals brings, so the crystal may be unstable against one.", "Through its 5 S, Nb shares edges with 8 Nb, and corners with 4 Nb (Nb–S–Nb 137°). That count leaves out Ta.", "The strongest bonds, judged by their lengths, form layers, and the shortest contact between those is Nb–S at 3.39 Å. The longer bonds between the layers would make it count as three-dimensional if all were about 0.1 Å shorter, so calling it layered says little about how firmly the layers hold.", "No lower state came from starting with parallel or opposed spins."]}, "run_times": {"relaxation_and_ground_state": ["The learned potential PET-MAD, first guess at the structure, which DFT may not use (6 atoms): 15 s on 4 vCPUs (AMD EPYC).", "r²SCAN single point, 11 runs: from 7 s (6 atoms, 324 k-points, light settings) to 25 s (12 atoms, 192 k-points, spin-polarised, light settings) on 4 vCPUs (AMD EPYC), summing to 2.3 min.", "r²SCAN single point (12 atoms, 192 k-points, spin-polarised, light settings): 14 s on 16 vCPUs (AMD EPYC).", "r²SCAN relaxation, 3 runs (6 atoms): from 10 s (864 k-points, 7 steps) to 15 s (384 k-points, spin-polarised, 9 steps) on 16 vCPUs (AMD EPYC), summing to 38 s.", "r²SCAN relaxation, 3 runs (6 atoms): from 4 s (128 k-points, 4 steps) to 11 s (128 k-points, 6 steps) on 4 vCPUs (AMD EPYC), summing to 20 s.", "r²SCAN single point with band energies (6 atoms, 432 k-points, bands at 205 k-points): 13 s on 4 vCPUs (AMD EPYC).", "r²SCAN single point with density of states (6 atoms, 243 k-points, 1,944-point k-mesh for the density of states): 10 s on 4 vCPUs (AMD EPYC).", "r²SCAN+SOC single point with density of states (6 atoms, 243 k-points, 1,944-point k-mesh for the density of states): 14 s on 16 vCPUs (AMD EPYC).", "Together these used 31 vCPU-minutes."]}}